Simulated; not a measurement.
{"formula": "KOs(PO4)2", "space_group": "R-3", "property": "relaxed structure and formation energy", "method": {"name": "r²SCAN", "program": "dft", "known_error": "On oxides and halides in our tests, it missed measured formation enthalpies by 0.07 eV per atom and volumes by 1% on average. Its competing phases and elements may have used any of our builds. Put on one zero, their energies agreed within 0.13 meV per atom in nine of ten, but about one magnetic run in fifty ended in another state."}, "notes": ["A learned potential took the relaxation's first steps, and DFT finished it. No distortion of lower symmetry was looked for, except any that an order of spins or orbitals brings, so the crystal may be unstable against one.", "The values with spin–orbit coupling rest on a further run, with no atom moved and the spins started along c. All the others leave it out.", "The hull is built from a list of measured and predicted phases of these elements, in the same method. Most of those were relaxed by a learned potential and then loosely by DFT, which in a few left the potential's cell as it was.", "In our tests the cohesive energies of 22 transition metals missed by 0.4 eV per atom on average, and a compound carries its elements' errors in proportion.", "A label such as O1 counts that element's sites, in the structure's order.", "The formation energy is relative to bcc K, hcp Os, black P (measured enthalpies usually start from red P or else from white P, which lies higher) and O₂ molecules.", "Our list of phases has no other structure of this formula, so none was compared.", "Its gap is called direct or indirect in the zone of the magnetic cell, which is twice as large as the crystal's primitive cell and folds its bands.", "With spin–orbit coupling a gap in r²SCAN is usually too narrow, so it needn't be nearer the real one than the gap without.", "The magnetic orders were compared without spin–orbit coupling, which is strong on Os, and can change which is lowest.", "r²SCAN can choose the wrong magnetic order, or give one to a crystal that really has none."], "caution": "Some of these results are doubtful; see the notes after them.", "structure": {"cell": {"a": 4.792, "c": 25.224}, "sites": [["K", "3a", 0, 0, 0], ["Os", "3b", 0, 0, 0.5], ["P", "6c", 0, 0, 0.235], ["O", "6c", 0, 0, 0.2937], ["O", "18f", 0.016, 0.3819, 0.8786]], "relaxed_in": "r²SCAN", "before_relaxation": {"source": "a calculated one, made by putting other elements into a structure from the Materials Project or the Crystallography Open Database and relaxing it with the learned potential PET-OMat", "space_group": "R-3", "cell": {"a": 4.879, "c": 25.627}, "sites": [["K", "3a", 0, 0, 0], ["Os", "3b", 0, 0, 0.5], ["P", "6c", 0, 0, 0.2342], ["O", "6c", 0, 0, 0.2926], ["O", "18f", 0.0163, 0.3877, 0.8783]]}}, "values": {"formation_energy_eV_per_atom": -2.002, "energy_above_hull_meV_per_atom": 9, "cohesive_energy_eV_per_atom": 5.21, "band_gap_eV": 1.09, "gap_is_direct": false, "least_direct_gap_eV": 1.16, "density_g_per_cm3": 4.16, "volume_Å3_per_atom": 13.93, "magnetic_order": "antiferromagnetic", "kind_of_order_is_decided_in_this_method": true, "net_moment_μB_per_formula_unit": 0.0, "formation_energy_with_spin_orbit_eV_per_atom": -2.004, "band_gap_with_spin_orbit_eV": 0.95, "dimensions_of_bonding": 3, "is_polar": false, "nearest_neighbours_Å": {"P–O": 1.48, "Os–O": 1.94, "K–O": 2.94}, "neighbours": {"K": "12 O (6 at 2.94 and 6 at 3.55 Å)", "Os": "6 O at 1.94 Å [OsO₆ octahedron]", "P": "4 O (1 at 1.48 and 3 at 1.56 Å)", "O1": "1 P at 1.48 Å and 3 K at 2.94 Å", "O2": "1 P at 1.56 Å, 1 Os at 1.94 Å (P–O–Os 137°) and 1 K at 3.55 Å"}, "shortest_distances_of_other_pairs_Å": {"K–P": 3.72}, "lowest_mixture_of_other_formulas": [{"formula": "OsPO5", "space_group": "C2/c", "share_of_atoms": 0.583, "formation_energy_eV_per_atom": -1.697, "structure_is_by_analogy": true}, {"formula": "KPO3", "space_group": "P2_1/c", "share_of_atoms": 0.417, "formation_energy_eV_per_atom": -2.45, "structure_is_from": "the Materials Project"}], "energy_above_that_mixture_meV_per_atom": 9}, "notes_on_the_results": {"notes": ["Through its 6 O, Os shares corners with 6 P. Through its 4 O, P shares corners with 3 Os. That count leaves out K.", "A non-collinear magnetic order, of which none was calculated, is likely to be lower.", "Without a U, the gap in r²SCAN of a compound with moments on an open d shell can be several times too narrow."]}, "run_times": {"relaxation_and_ground_state": ["The learned potential PET-MAD, first guess at the structure, which DFT may not use (12 atoms): 15 s on 4 vCPUs (AMD EPYC).", "r²SCAN single point, 5 runs (12 atoms): from 9 s (64 k-points, spin-polarised) to 18 s (108 k-points, spin-polarised, light settings) on 4 vCPUs (Intel Xeon), summing to 75 s.", "r²SCAN single point, 5 runs (spin-polarised): from 7 s (24 atoms, 54 k-points, light settings) to 29 s (24 atoms, 98 k-points, light settings) on 16 vCPUs (Intel Xeon), summing to 73 s.", "r²SCAN relaxation, 2 runs (spin-polarised): 10 s (12 atoms, 108 k-points, 7 steps) and 15 s (24 atoms, 36 k-points, 6 steps) on 16 vCPUs (Intel Xeon).", "r²SCAN single point with band energies, 3 runs (24 atoms, spin-polarised): from 15 s (16 k-points, bands at 12 k-points) to 60 s (128 k-points, bands at 116 k-points) on 16 vCPUs (Intel Xeon), summing to 1.8 min.", "r²SCAN+SOC single point with band energies, 2 runs (24 atoms, 16 k-points): 35 s (bands at 12 k-points) and 55 s (with a search for the band edges over many further k-points) on 16 vCPUs (Intel Xeon).", "Together these used 84 vCPU-minutes."]}}